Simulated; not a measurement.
{"formula": "Fr2RbCrF6", "space_group": "Fm-3m", "property": "magnetic ordering temperature, exchange couplings and magnons", "method": {"name": "r²SCAN+U (U = 1 eV on Cr) fit to collinear orders' energies, with a classical Monte Carlo", "program": "The DFT code and UppASD 6.0.2", "known_error": "On oxides and fluorides with a U it was mostly too low, and came within a quarter of the measured ordering temperature for 7 of 9 in our first test but only 1 of 11 in a second, where it gave 0.1 to 2 times the measured one, and it was far too high for a ferromagnetic iodide."}, "notes": ["These values belong to the calculated collinear order, which may well not be the real one, and another order would have others.", "The couplings are from the energies of collinear orders, with the relaxed crystal held. 10 runs were made, in cells of up to 40 atoms. The k-meshes have 12 to 36 points.", "The model leaves out anisotropy, which can hold a collinear order against a small gain.", "The Curie–Weiss temperature is much rougher than an ordering temperature, and can have the wrong sign where couplings compete.", "A coupling's neighbours are the number of such pairs that an atom of its first site has, on average.", "With the same couplings, quantum spins S would have mean-field and Curie–Weiss temperatures (S + 1)/S times as large as these classical ones.", "With a U the couplings and magnons may still be too strong. Classical spins order too low, which can hide that in the temperature.", "The values leave out spin–orbit coupling.", "The remaining notes are on the crystal's structure and ground state.", "Nearly all the compounds of Fr from which the hull is built are copies of like elements' compounds, so a missing competing phase is likelier than usual.", "In our tests on five chlorides and bromides, the gap in r²SCAN with a U was up to 1.5 eV too narrow. We have tested no fluoride, whose gap may be several eV too narrow.", "r²SCAN+U can choose the wrong magnetic order, or give one to a crystal that really has none."], "caution": "Some of these results are doubtful; see the notes after them.", "structure": {"cell": {"a": 9.26}, "sites": [["Fr", "8c", 0.25, 0.25, 0.25], ["Rb", "4a", 0, 0, 0], ["Cr", "4b", 0.5, 0.5, 0.5], ["F", "24e", 0.2922, 0, 0]], "relaxed_in": "r²SCAN+U (U = 1 eV on Cr)", "starting_structure": "a guess, made by putting other elements into another crystal's structure, with its cell estimated from like compounds, by learned potentials and a fit to DFT's volumes"}, "values": {"curie_temperature_K": null, "mean_field_temperature_K": null, "curie_weiss_temperature_K": -0.56, "model_keeps_the_order": false, "magnon_bandwidth_meV": null, "mean_spins_with_what_they_induce_μB": {"Cr": 3.0}, "chief_couplings": [{"pair": "Cr–Cr", "distance_Å": 6.55, "neighbours": 12, "J_meV": -0.01}, {"pair": "Cr–Cr", "distance_Å": 9.26, "neighbours": 6, "J_meV": 0.0}]}, "ground_state": {"method": "r²SCAN+U", "program": "dft", "energy_above_hull_meV_per_atom": 0, "magnetic_order": "ferromagnetic", "kind_of_order_is_decided_in_this_method": false}, "notes_on_the_results": {"notes": ["They are fitted to E = −Σ J e·e over pairs of unit vectors, so a positive J favours parallel spins. There are 2 couplings, out to 9.3 Å, which take in those of longer bonds. The fit misses the energies by 0.00 meV per spin, where those energies span 0.09 meV per spin. One of the orders lies 0.09 meV per spin below the calculated order.", "All of one atom's couplings add up to: Cr −0.14 meV.", "Cooled in UppASD, the model ends in another collinear order, 0.09 meV per spin below this order. In that state the Cr–Cr pairs at 6.55 Å that are parallel in this order have a mean cosine of −0.33, and the Cr–Cr pairs at 9.26 Å that are parallel in this order have a mean cosine of +0.33.", "In a classical Monte Carlo (UppASD) the cooled state orders at 0.05 K, against 0.14 K in mean field. Since that state isn't the collinear order that was calculated, neither of its temperatures is given as a value.", "The remaining notes are on the crystal's structure and ground state.", "The magnetic order is undecided, since the lowest states are too close to rank with confidence."]}, "run_times": {"this_property": ["r²SCAN+U single point, 4 runs (20 atoms, 36 k-points, spin-polarised): 40 to 85 s each on 4 vCPUs (Intel Xeon), summing to 3.9 min.", "r²SCAN+U single point, 6 runs (40 atoms, spin-polarised): from 38 s (12 k-points) to 60 s (16 k-points) on 16 vCPUs (Intel Xeon), summing to 4.8 min.", "UppASD, classical Heisenberg Monte Carlo temperature scan with the model's ground state (1 spin and 9 couplings per cell, supercells of some thousands of spins): 35 s on 16 vCPUs (AMD EPYC).", "Together these used 1.7 vCPU-hours."]}}